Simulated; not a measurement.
{"formula": "CaOsBr6", "space_group": "C2/m", "property": "Mössbauer parameters", "of": {"nucleus": "189Os"}, "method": {"name": "r²SCAN+rVV10", "program": "dft", "known_error": "These runs use the DFT code's usual PAW data, as the ground state did."}, "notes": ["The parameters are for atoms at rest. Velocities are for the γ ray of 36.2 keV. The coupling is eQVzz, for the ground level's tabulated quadrupole moment Q of +860 mb (Stone, IAEA, INDC(NDS)-0833, 2021).", "The hyperfine field rests on the calculated magnetic order, leaves out its orbital and dipolar parts, which can be as large, and isn't given as a value. It has hardly been tested at this nucleus, and may be several times off.", "The isomer shift is against a source of ¹⁸⁹Ir, from the density at the nucleus by a straight line that is fitted to the measured shifts of 5 sites. So few sites, none of them in an alloy, make the known error itself unsure, and three of them are complex ions, which we calculated in salts of our own choice. We haven't compared this nucleus's calculated couplings with measured ones.", "Spin–orbit coupling is left out, which can move the gradients at and beside Os. In our tests it moved some heavy elements' by next to nothing, and Bi's in Bi₂Se₃ by over half.", "The gradients are those of the magnetic state, whose order, uneven filling of the orbitals or slight distortion can give a site a gradient or an asymmetry that the structure's symmetry forbids.", "The gradient at Os depends on how its open d shell is filled, which spin–orbit coupling, left out here, can change. In our tests on four salts of Fe with nearly degenerate d orbitals, the splittings were mostly 1.6 to 3 times too large.", "The remaining notes are on the crystal's structure and ground state.", "The ground state's two gaps alone don't show whether spin–orbit coupling has inverted the bands.", "Without a U, the gap in r²SCAN+rVV10 of a compound with moments on an open d shell can be several times too narrow.", "With spin–orbit coupling a gap in r²SCAN+rVV10 is usually too narrow, unless the bands are inverted, so it needn't be nearer the real one than the gap without.", "The magnetic orders were compared without spin–orbit coupling, which is strong on Os, and can change which is lowest.", "r²SCAN+rVV10 can choose the wrong magnetic order, or give one to a crystal that really has none."], "caution": "The crystal's structure or ground state is in some doubt; see the notes after the results.", "values": {"sites": {"Os": {"isomer_shift_mm_per_s": 0.96, "quadrupole_coupling_mm_per_s": -25.96, "Vzz_1e21_V_per_m2": -36.4, "asymmetry": 0.06, "Vzz_axis": "along c", "contact_hyperfine_field_T": null}}}, "structure": {"cell": {"a": 8.176, "b": 10.551, "c": 6.846, "beta": 111.19}, "sites": [["Ca", "2a", 0, 0, 0], ["Os", "2c", 0, 0, 0.5], ["Br", "4i", 0.2698, 0, 0.4109], ["Br", "8j", 0.1342, 0.1696, 0.7654]], "relaxed_in": "r²SCAN+rVV10", "starting_structure": "a calculated one from the Alexandria database"}, "ground_state": {"method": "r²SCAN+rVV10", "program": "dft", "energy_above_hull_meV_per_atom": 71, "magnetic_order": "antiferromagnetic", "kind_of_order_is_decided_in_this_method": false}, "notes_on_the_results": {"notes": ["At Os the calculation gives a contact hyperfine field of size 39.1 T.", "By Löwdin's projections in the DFT code, Os's d orbitals hold 6.51 electrons, and dxy + dx²−y² − (dxz + dyz)/2 − dz² is −0.59, with z along the axis of Vzz. These counts move charge from anions to cations, so they compare only between sites with like neighbours, and to about 0.03 electron. A positive imbalance makes Vzz more positive, but uneven p orbitals, which aren't counted, often outweigh it.", "The remaining notes are on the crystal's structure and ground state.", "Started from a learned potential's guess instead, DFT relaxes the crystal into another form, with space group P-31m and 31.50 Å³ per atom, which is 16 meV per atom lower, and which the energy above the hull doesn't count.", "By the formula's charges, its Os has four 5d electrons, and in an octahedron spin–orbit coupling usually leaves such an ion with no moment (J = 0). So the real crystal may well have no moments on Os, and no order of them. In our tests K₂OsBr₆ and Ba₂YIrO₆ kept their moments even with the coupling, though both are really non-magnetic (Warzanowski et al., doi:10.1103/PhysRevB.108.125120, 2023; and Hammerath et al., arXiv:1707.06027, 2017)."]}, "run_times": {"this_property": ["r²SCAN+rVV10 single point with electric field gradients (16 atoms, 72 k-points, spin-polarised): 57 s on 4 vCPUs (Intel Xeon).", "r²SCAN+rVV10 single point (16 atoms, 72 k-points, spin-polarised): 46 s on 16 vCPUs (Intel Xeon).", "Together these used 16 vCPU-minutes."]}}